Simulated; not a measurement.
{"formula": "PtBi4", "space_group": "C2/c", "property": "relaxed structure and formation energy", "method": {"name": "r²SCAN+rVV10", "program": "dft"}, "notes": ["The hull is built from a list of measured and predicted phases of these elements, in the same method. Most of those were relaxed by a learned potential and then loosely by DFT, which in a few left the potential's cell as it was.", "In our tests the cohesive energies of 22 transition metals missed by 0.4 eV per atom on average, and a compound carries its elements' errors in proportion.", "Without spin–orbit coupling, which lowers free atoms of Tl, Pb, Bi and Po, the cohesive energy is too high.", "The states at the Fermi level are averaged over about 0.1 eV.", "A label such as Bi1 counts that element's sites, in the structure's order.", "The formation energy is relative to fcc Pt and rhombohedral Bi.", "Our list of phases has no other structure of this formula, so none was compared."], "structure": {"cell": {"a": 6.549, "b": 12.928, "c": 7.348, "beta": 100.52}, "sites": [["Pt", "4e", 0, 0.0737, 0.25], ["Bi", "8f", 0.237, 0.4518, 0.4072], ["Bi", "8f", 0.2356, 0.2655, 0.7932]], "relaxed_in": "r²SCAN+rVV10", "before_relaxation": {"source": "a calculated one from the Alexandria database", "space_group": "C2/c", "cell": {"a": 6.541, "b": 13.342, "c": 7.274, "beta": 96.75}, "sites": [["Pt", "4e", 0, 0.0718, 0.25], ["Bi", "8f", 0.2298, 0.4512, 0.4182], ["Bi", "8f", 0.2374, 0.2654, 0.7884]]}}, "values": {"formation_energy_eV_per_atom": -0.084, "energy_above_hull_meV_per_atom": 81, "cohesive_energy_eV_per_atom": 3.35, "band_gap_eV": 0.0, "states_at_fermi_level_per_eV_per_atom": 0.35, "unenhanced_sommerfeld_coefficient_mJ_per_K2_per_mol_of_atoms": 0.83, "density_g_per_cm3": 11.2, "volume_Å3_per_atom": 30.58, "magnetic_order": "none", "formation_energy_with_spin_orbit_eV_per_atom": -0.047, "band_gap_with_spin_orbit_eV": 0.0, "states_at_fermi_level_with_spin_orbit_per_eV_per_atom": 0.38, "dimensions_of_bonding": 3, "is_polar": false, "nearest_neighbours_Å": {"Pt–Bi": 2.74}, "neighbours": {"Pt": "6 Bi (2 at 2.74, 2 at 2.76 and 2 at 2.80 Å) [octahedron, angles 82 to 110°]", "Bi1": "2 Pt at 2.74 and 2.80 Å (97° apart) and 1 Bi at 3.19 Å", "Bi2": "1 Pt at 2.76 Å and 3 Bi (2 at 3.04 and 1 at 3.19 Å)"}, "lowest_mixture_of_other_formulas": [{"formula": "PtBi2", "space_group": "Pbca", "share_of_atoms": 0.6, "formation_energy_eV_per_atom": -0.274, "structure_is_from": "the Materials Project"}, {"formula": "Bi", "share_of_atoms": 0.4}], "energy_above_that_mixture_meV_per_atom": 81}, "notes_on_the_results": {"notes": ["DFT reaches this structure both by itself and after a learned potential has taken the relaxation's first steps. No distortion of lower symmetry was looked for, except any that an order of spins or orbitals brings, so the crystal may be unstable against one.", "The values with spin–orbit coupling rest on a further run, with no atom moved. All the others leave it out. In our tests on four compounds of Pb, formation energies lay 0.12 eV per atom below measured enthalpies on average without the coupling, and 0.03 below with it. The coupling's change in the states at the Fermi level is only rough, above all near a band's edge, since its tetrahedra aren't corrected for the bands' curvature.", "No moments survive from a start with parallel spins."], "on_the_method": {"known_error": "On compounds with a large volume per atom in our tests, it missed measured formation enthalpies by 0.06 eV per atom and volumes by 1.7% on average. Its competing phases and elements may have used any of our builds. Put on one zero, their energies agreed within 0.13 meV per atom in nine of ten, but about one magnetic run in fifty ended in another state."}}, "run_times": {"relaxation_and_ground_state": ["The learned potential PET-MAD, first guess at the structure, which DFT may not use (10 atoms): 12 s on 4 vCPUs (AMD EPYC).", "r²SCAN+rVV10 single point, 3 runs (10 atoms): from 14 s (108 k-points, light settings) to 17 s (36 k-points, spin-polarised) on 4 vCPUs (AMD EPYC), summing to 47 s.", "r²SCAN+rVV10 single point, 2 runs (10 atoms): 8 s (108 k-points, spin-polarised, light settings) and 13 s (320 k-points) on 16 vCPUs (AMD EPYC).", "r²SCAN+rVV10 relaxation, 2 runs (10 atoms): 15 s (48 k-points, 6 steps) and 16 s (120 k-points, 7 steps) on 16 vCPUs (AMD EPYC).", "r²SCAN+rVV10 single point with band energies (10 atoms, 160 k-points, bands at 230 k-points): 19 s on 16 vCPUs (AMD EPYC).", "r²SCAN+rVV10 single point with density of states (10 atoms, 80 k-points, 640-point k-mesh for the density of states): 15 s on 16 vCPUs (AMD EPYC).", "r²SCAN+rVV10+SOC single point with density of states (10 atoms, 80 k-points, 640-point k-mesh for the density of states): 54 s on 16 vCPUs (AMD EPYC).", "Together these used 41 vCPU-minutes."]}}